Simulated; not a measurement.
{"formula": "Mg5ZrPd4", "space_group": "P4/mmm", "property": "Bader charges", "method": {"name": "r²SCAN, with Bader's analysis of the density", "program": "our DFT code", "known_error": "In our tests on over 100 crystals, our DFT code's and VASP's mean charges of an element differed by 0.01 e in the median, and by about 0.3 e at most, in perchlorates, where our DFT code's match a calculation with all the electrons."}, "notes": ["Sites are numbered by element in the order of the structure's list, and are given only where an element's atoms differ by 0.05 e or more.", "A Bader charge is not an oxidation state: in a salt it's usually smaller, and in an alloy it also counts how the atoms share the space.", "Our own script averages the atoms' charges, and gives any maximum of the density on a bond between two like atoms of a non-metal or metalloid to those atoms.", "Electrons between the atoms, as in an electride, count as an atom's unless the density has a maximum there."], "caution": "The crystal's structure or ground state is in some doubt; see the notes after the results.", "values": {"mean_charges_e": {"Mg": 1.54, "Zr": -0.88, "Pd": -1.7}, "charges_of_unlike_sites_e": {"Mg1": 1.58, "Mg2": 1.58, "Mg3": 1.47, "Pd1": -1.58, "Pd2": -1.82}, "mean_basin_volumes_Å3": {"Mg": 5.9, "Zr": 33.0, "Pd": 27.0}, "electrons_outside_the_atoms_per_formula_unit": 0.02}, "structure": {"cell": {"a": 3.11, "c": 17.632}, "sites": [["Mg", "1a", 0, 0, 0], ["Mg", "2g", 0, 0, 0.1847], ["Mg", "2g", 0, 0, 0.3677], ["Zr", "1d", 0.5, 0.5, 0.5], ["Pd", "2h", 0.5, 0.5, 0.0925], ["Pd", "2h", 0.5, 0.5, 0.2763]], "relaxed_in": "r²SCAN", "starting_structure": "a calculated one from the Alexandria database"}, "ground_state": {"method": "r²SCAN", "program": "our DFT code", "energy_above_hull_meV_per_atom": 46, "magnetic_order": "antiferromagnetic"}, "notes_on_the_results": {"notes": ["The density has maxima away from the nuclei, whose 0.02 electrons per formula unit belong to no atom.", "The remaining notes are on the crystal's structure and ground state.", "DFT often gives a metal weak moments that the real one lacks, so this one's may not be real.", "In its magnetic order, a distortion strains the crystal by up to 0.6% and shifts atoms by up to 0.03 Å, which is averaged out in the structure that is given."]}, "run_times": {"this_property": ["Our DFT code, r²SCAN single point with Bader charges, 2 runs (40 atoms, 128 k-points, spin-polarised): 3.0 to 4.8 min each on 16 vCPUs (AMD EPYC)."]}}